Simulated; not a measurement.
{"formula": "Ca3BCNCl2", "space_group": "Pnma", "property": "elastic stiffness", "method": {"name": "r²SCAN, from the stresses under strains of about 1% with the atoms relaxed, at 0 K", "program": "dft", "known_error": "In our tests of r²SCAN on semiconductors and insulators without moments, the bulk modulus was typically 6% from the measured one (167 crystals), and the shear modulus 4%, mostly too high (57)."}, "notes": ["The constants are the independent ones, in Voigt's notation, with x along a and y in the plane of a and b.", "The first three moduli are a polycrystal's, as Hill's means of Reuss's and Voigt's bounds, and they give the sound speeds and the Debye temperature. The hydrostatic bulk modulus is a single crystal's, in the limit of zero pressure. The minimum conductivity is Cahill's estimate of what vibrations alone would carry in the same solid fully disordered, at high temperature, and isn't the crystal's.", "An elastically stable crystal can still have unstable vibrations.", "The remaining notes are on the crystal's structure and ground state.", "The gap in r²SCAN is typically 20 to 30% too narrow, by our tests."], "structure": {"cell": {"a": 13.956, "b": 3.831, "c": 11.129}, "sites": [["Ca", "4c", 0.0978, 0.25, 0.1422], ["Ca", "4c", 0.3087, 0.25, 0.2968], ["Ca", "4c", 0.3647, 0.25, 0.9305], ["B", "4c", 0.2577, 0.25, 0.5972], ["C", "4c", 0.2981, 0.25, 0.7167], ["N", "4c", 0.2259, 0.25, 0.4825], ["Cl", "4c", 0.0593, 0.25, 0.8952], ["Cl", "4c", 0.4864, 0.25, 0.1404]], "relaxed_in": "r²SCAN", "starting_structure": "a calculated one from the Materials Project"}, "values": {"bulk_modulus_GPa": 59.3, "shear_modulus_GPa": 26.3, "young_modulus_GPa": 68.7, "poisson_ratio": 0.31, "elastically_stable": true, "elastic_constants_GPa": {"C11": 82.4, "C12": 29.5, "C13": 45.9, "C22": 115, "C23": 31.7, "C33": 134, "C44": 12.6, "C55": 26.0, "C66": 30.5}, "density_g_per_cm3": 2.54, "hydrostatic_bulk_modulus_GPa": 58.0, "bulk_modulus_bounds_GPa": [58.0, 60.5], "shear_modulus_bounds_GPa": [23.9, 28.7], "universal_anisotropy_index": 1.1, "bulk_over_shear_modulus": 2.25, "young_moduli_along_x_y_z_GPa": [63.4, 102, 106], "linear_compressibilities_along_x_y_z_per_TPa": [8.26, 5.69, 3.3], "longitudinal_sound_speed_km_per_s": 6.09, "transverse_sound_speed_km_per_s": 3.22, "mean_sound_speed_km_per_s": 3.59, "debye_temperature_K": 404, "minimum_lattice_thermal_conductivity_W_per_m_K": 0.99}, "measured": ["Measured: density 2.53 g/cm³ (orthorhombic, X-ray density)."], "ground_state": {"method": "r²SCAN", "program": "dft", "energy_above_hull_meV_per_atom": 0, "magnetic_order": "none"}, "run_times": {"this_property": ["r²SCAN relaxation in a fixed cell for the elastic constants, 7 runs (32 atoms, 40 k-points): from 10 s (1 step) to 35 s (5 steps) on 16 vCPUs, summing to 3.1 min."]}}